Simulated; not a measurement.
{"formula": "YPaN2Te", "space_group": "I4mm", "property": "effective masses", "method": {"name": "r²SCAN without spin–orbit coupling or phonons, as the bare bands' conductivity masses, averaged over each edge's carriers at 300 K", "program": "The DFT code and BoltzTraP2 26.3.1", "known_error": "We have no test on f bands, whose masses depend strongly on the functional."}, "notes": ["A carrier's mass is the harmonic mean over directions.", "The distance to the next band is the least at one k-point, among the states within 0.1 eV of the edge.", "In reality an actinide's 5f bands are much changed by spin–orbit coupling and by correlation, which are left out, so the figures for any edge that is made of them are only a rough guide.", "Coordinates of k are in the reciprocal axes of the conventional cell.", "The remaining notes are on the crystal's structure and ground state.", "Few compounds of Pa have been made, so a missing competing phase is likelier than usual.", "The gap in r²SCAN is typically 20 to 30% too narrow, by our tests.", "With spin–orbit coupling a gap in r²SCAN is usually too narrow, so it needn't be nearer the real one than the gap without."], "caution": "Some of these results are doubtful; see the notes after them.", "structure": {"cell": {"a": 3.975, "c": 12.541}, "sites": [["Y", "2a", 0, 0, 0], ["Pa", "2a", 0, 0, 0.3318], ["N", "4b", 0, 0.5, 0.4058], ["Te", "2a", 0, 0, 0.6624]], "relaxed_in": "r²SCAN", "starting_structure": "a calculated one from the Alexandria database"}, "values": {"electron_mass_mₑ": 2.4, "electron_masses_by_direction_mₑ": {"in the ab plane": 3.1, "along c": 1.7}, "electron_density_of_states_mass_mₑ": 3.3, "effective_density_of_conduction_states_at_300_K_per_cm3": 1.5e+20, "conduction_bottom_at": "zone-boundary point k = (0, 0, 1)", "distance_to_the_next_conduction_band_eV": 0.08, "hole_mass_mₑ": 0.45, "hole_masses_by_direction_mₑ": {"in the ab plane": 0.35, "along c": 1.0}, "hole_density_of_states_mass_mₑ": 2.6, "effective_density_of_valence_states_at_300_K_per_cm3": 1e+20, "valence_top_at": "near k = (0.21, 0, 0)", "distance_to_the_next_valence_band_eV": 0.0}, "ground_state": {"method": "r²SCAN", "program": "dft", "energy_above_hull_meV_per_atom": 0, "magnetic_order": "none"}, "notes_on_the_results": {"notes": ["HSE06 puts the conduction bottom at zone-boundary point k = (0.5, 0.5, 0.5), so the electrons' masses may differ from these.", "HSE06 puts the valence top near k = (0.27, 0, 0), so the holes' masses may differ from these.", "With spin–orbit coupling the valence top is at Γ, so the holes' masses may differ from these."]}, "run_times": {"this_property": ["r²SCAN single point with band energies, 7 runs (5 atoms, 100 k-points): from 10 s (bands at 1 k-point) to 38 s (bands at 320 k-points) on 4 vCPUs (Intel Xeon), summing to 2.6 min.", "BoltzTraP2, band interpolation and Boltzmann transport (5 atoms, 6 bands, 804 irreducible k-points): 32 s on 4 vCPUs (Intel Xeon).", "Together these used 13 vCPU-minutes."]}}